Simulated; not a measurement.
{"formula": "MnPS3", "space_group": "R-3", "property": "electric field gradients and quadrupole couplings", "method": {"name": "r²SCAN+rVV10", "program": "dft", "known_error": "In our tests on 74 crystals, none a known magnet or with a U, 83 quadrupole couplings lay typically 10% from the measured ones, but small ones can be far off, and in four salts with nearly degenerate d orbitals Fe's Mössbauer splittings were mostly 1.6 to 3 times too large."}, "notes": ["The gradients are for atoms at rest. Vzz is the tensor's principal value of largest size. A coupling is the size of eQVzz/h, for the isotope's tabulated quadrupole moment Q (Stone, IAEA, INDC(NDS)-0833, 2021).", "The gradients are those of the magnetic state, whose order, uneven filling of the orbitals or slight distortion can give a site a gradient or an asymmetry that the structure's symmetry forbids. Where it makes a site's atoms differ, the largest is given. An NQR line leaves out the hyperfine field of that order, which would split it.", "The remaining notes are on the crystal's structure and ground state.", "Without a U, the gap in r²SCAN+rVV10 of a compound with moments on an open d shell can be several times too narrow.", "r²SCAN+rVV10 can choose the wrong magnetic order, or give one to a crystal that really has none."], "structure": {"cell": {"a": 6.033, "c": 19.335}, "sites": [["Mn", "6c", 0, 0, 0.1671], ["P", "6c", 0, 0, 0.4431], ["S", "18f", 0.0014, 0.3263, 0.5835]], "relaxed_in": "r²SCAN+rVV10", "starting_structure": "a calculated one from the Alexandria database"}, "values": {"sites": {"Mn": {"Vzz_1e21_V_per_m2": -1.25, "asymmetry": 0.0, "Vzz_axis": "along c", "isotope": "55Mn", "quadrupole_coupling_size_MHz": 9.98, "highest_NQR_line_MHz": 2.99}, "P": {"Vzz_1e21_V_per_m2": -1.07, "asymmetry": 0.0}, "S": {"Vzz_1e21_V_per_m2": 17.6, "asymmetry": 0.08, "isotope": "33S", "quadrupole_coupling_size_MHz": 29.5, "highest_NQR_line_MHz": 14.8}}}, "ground_state": {"method": "r²SCAN+rVV10", "program": "dft", "energy_above_hull_meV_per_atom": 0, "magnetic_order": "antiferromagnetic"}, "notes_on_the_results": {"notes": ["By Löwdin's projections, Mn's d orbitals hold 5.35 electrons, and dxy + dx²−y² − (dxz + dyz)/2 − dz² is −0.03, with z along the axis of Vzz. These counts move charge from anions to cations, so they compare only between sites with like neighbours, and to about 0.03 electron. A positive imbalance makes Vzz more positive, but uneven p orbitals, which aren't counted, often outweigh it."]}, "run_times": {"this_property": ["r²SCAN+rVV10 single point with electric field gradients (10 atoms, 200 k-points, spin-polarised): 20 s on 16 vCPUs (AMD EPYC).", "r²SCAN+rVV10 single point (10 atoms, 200 k-points, spin-polarised): 22 s on 16 vCPUs (AMD EPYC).", "Together these used 11 vCPU-minutes."]}}